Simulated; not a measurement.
{"defect": "interstitial Cl", "place": "1.9 Å from the electrode's outer plane at interface 1", "stack": "amorphous SiO₂ between Mo(110) electrodes with 1.8 more O per nm²", "series": ["Interstitial Cl, in a stack of amorphous SiO₂ between Mo(110) electrodes with 1.8 more O per nm², by its depth", "Interstitials at interface 1, in a stack of amorphous SiO₂ between Mo(110) electrodes with 1.8 more O per nm², by the element", "Interstitial Cl at the interface, for amorphous SiO₂ between electrodes, by the electrode"], "model": "The clean cell has 210 atoms and an area of 112 Å², with sides of 10.3 and 10.9 Å. It repeats the electrode and the oxide with no vacuum, so it's a shorted capacitor with two interfaces, whose outer planes of metal are 19.5 Å apart. The electrode is 5 atomic planes of bcc Mo(110). It has r²SCAN's lattice. The oxide has 2 O atoms beyond its formula for each interface. The learned potential PET-MAD melted the oxide and cooled it over 19 ps to its bulk's density, with springs that kept the electrode whole, the silica fully bonded and the layers from mixing. r²SCAN took the lowest of 2 such stacks, tried 14 local disturbances on it (none of the last round lowered it by over 0.06 eV), and relaxed its atoms and period. It is one model, and a real interface has many structures. A barrier comes from a straight line through the oxide's inner potentials, extended towards the metal, though in a glass they can bend. ", "method": "Plane-wave PAW DFT, with waves that fade out about a cutoff of 510 eV and end at 561, a shifted 2×2×1 k-mesh and 0.2 eV of Gaussian smearing, extrapolated to none. The meta-GGA r²SCAN relaxed all the atoms. The screened hybrid HSE06, the meta-GGA LAK and the GGA PBEsol are single points on its structures. Each functional's last run had a search for lower electronic states, and a free spin unless a note says otherwise. A hybrid gives the oxide the widest gap of these, and is the least suited to the metal. The learned potential PET-MAD tried it in 14 voids of this region, and relaxed 28 more starts around the best. r²SCAN relaxed 3 of the resulting forms. Before r²SCAN's lowest form was chosen, another learned potential relaxed 64 distortions of the best so far, and r²SCAN relaxed 1 of the new forms that it gave. The lattice is the clean stack's. Every formation energy includes r²SCAN's step to a 4×4×1 mesh, which is +0.02 eV. The oxide's band edges are its bulk's in the same functional, lined up by the potential at its inner atoms. A glass's lie in the tails of its bands. The cell is neutral, so any charge on the defect comes from the electrodes, whose Fermi level sets it. Every value is for this cell's 8.9 × 10¹³ defects per cm², with no correction to a lone defect. Inside the oxide that density favours smaller charges, lowers a positive defect's levels and raises a negative one's. No value has vibrations or temperature.", "known_errors": "Against 10 measured barriers for electrons, in stacks with stoichiometric interfaces, HSE06 was 1.34 eV off on average (42% of their size), mostly too low. That failed our check, as it did no better between like cases than predicting no change. Against 8 measured barriers for electrons, in stacks with oxidised interfaces, HSE06 was 0.80 eV off on average (25% of their size), mostly too low. That failed our check, as it did no better between like cases than predicting no change. A defect's shift of the barrier had the measured sign in 9 of 9 cases in HSE06, as a median over sites, though 7 of those medians were under 0.1 eV. No formation energy or size of a shift was checked. Where this model's barriers differ from a real gate's, a defect inside the oxide can take another charge there, and its energy differs by about its charge times that. In r²SCAN, doubling the cell's area (at one k-point) lowered the formation energies of charged defects inside the oxide by 0.07 to 0.21 eV in HfO₂ (four cases, averaging 3.5% of their mean size) and by 0.4 to 0.5 eV in SiO₂ (three, 23%). It moved two in amorphous Al₂O₃ by −0.1 and +0.7 eV, the second of which had rebuilt the small cell's glass, and two at an interface by up to 0.06 eV. A harder search, from other random starts, agreed within 0.02 eV in 22 of 23 sampled cases, and lowered one O vacancy in a glass by 1.4 eV (23%). Both used only PET-MAD. Further starts from another learned potential lowered 5 of 50 cases by over 0.1 eV, by a median of 0.4 eV (19%) and up to 4.8, and the method says whether this case had those. No search annealed, so a lower form can still be missed, above all in a glass.", "conventions": "A formation energy exchanges atoms with Cl₂ molecules. Edges and peaks count from the Fermi level, and the near atoms' places from the defect, with z rising through the oxide from interface 1 to 2. The barrier runs from the Fermi level to the oxide's conduction edge. The bands' shift fades towards a far electrode because the two are shorted. The barrier's shift follows that of the bands back to the nearer interface, and a positive one raises the electrode's effective work function. A peak is one in the density of Kohn–Sham states on the oxide's atoms near the defect, between −5 and +2.8 eV, and isn't a charge transition level. An orbital of both spins that lay wholly on those atoms would count as two states.", "formation_energy_eV": {"HSE06": -2.74, "LAK": -2.84, "r²SCAN": -2.9, "PBEsol": -2.83}, "electron_barrier_of_the_clean_interface_eV": {"HSE06": 3.04, "LAK": 2.46, "r²SCAN": 2.7, "PBEsol": 2.35}, "shift_of_that_barrier_eV": {"HSE06": 0.03, "LAK": 0.04, "r²SCAN": 0.03, "PBEsol": 0.01}, "agreement_of_the_functionals": {"formation_energy": "the same sign in all, with a spread of 0.16 eV, or 6% of its mean size", "shift_of_the_barrier": "within 0.02 eV of zero in some, with a spread of 0.03 eV"}, "relaxed_structure": {"r²SCAN": {"bonds_angstrom": {"Cl211": {"Mo76": 2.45, "Mo80": 2.56, "Mo65": 2.62}}, "largest_move_of_a_host_atom_angstrom": {"within 5 Å": 0.16, "beyond": 0.09}, "near_atoms_angstrom": {"Cl211": [0.0, 0.0, 0.0], "Mo76": [-1.03, 1.03, -1.97], "Mo80": [1.78, 0.39, -1.8], "Mo65": [-0.64, -1.66, -1.92], "O201": [-1.48, -1.03, 2.38], "O182": [1.67, -2.55, 0.18], "O193": [0.05, 3.25, -0.12], "O165": [3.38, 0.67, -0.29], "O173": [2.84, -0.89, 1.82], "Mo71": [1.87, -2.4, -1.74], "O152": [2.45, 1.82, 1.89], "Si85": [2.14, -2.35, 1.7], "Si114": [3.32, 0.57, 1.35], "O118": [0.9, -2.28, 2.75], "Si144": [-0.36, -1.55, 3.44], "Mo79": [1.36, 3.05, -1.82], "O106": [0.26, 2.91, 2.63]}}}, "other_minima_without_the_electronic_search": {"r²SCAN": [{"eV_higher": 0.22, "bonded_to": "three Mo"}, {"eV_higher": 0.51, "bonded_to": "three Mo"}]}, "electrons": {"HSE06": {"oxide_edges_nearest_the_defect_in_the_clean_stack_eV": {"valence": -4.43, "conduction": 3.04}, "those_edges_as_the_layer_of_defects_shifts_them_eV": {"valence": -4.41, "conduction": 3.06}, "peaks_that_it_adds_in_that_gap": "none found", "bader_electrons_gained_by_the_electrode": -0.55, "bader_charges": {"Cl211": -0.6, "Mo76": 0.18, "Mo80": 0.37, "Mo65": 0.21}, "their_changes_from_the_clean_stack": {"Mo76": 0.16, "Mo80": 0.16, "Mo65": 0.13}, "spin_on_the_near_atoms_muB": 0.0, "shift_of_the_oxide's_bands_eV_by_distance_from_that_interface": {"4 Å": 0.02, "7 Å": 0.02, "10 Å": 0.02, "13 Å": 0.01, "16 Å": 0.0}}, "LAK": {"oxide_edges_nearest_the_defect_in_the_clean_stack_eV": {"valence": -3.76, "conduction": 2.46}, "those_edges_as_the_layer_of_defects_shifts_them_eV": {"valence": -3.73, "conduction": 2.48}, "peaks_that_it_adds_in_that_gap": "none found", "bader_electrons_gained_by_the_electrode": -0.58, "bader_charges": {"Cl211": -0.65, "Mo76": 0.18, "Mo80": 0.36, "Mo65": 0.19}, "their_changes_from_the_clean_stack": {"Mo76": 0.18, "Mo80": 0.17, "Mo65": 0.14}, "spin_on_the_near_atoms_muB": 0.0, "shift_of_the_oxide's_bands_eV_by_distance_from_that_interface": {"4 Å": 0.03, "7 Å": 0.03, "10 Å": 0.02, "13 Å": 0.01, "16 Å": 0.0}}, "r²SCAN": {"oxide_edges_nearest_the_defect_in_the_clean_stack_eV": {"valence": -3.66, "conduction": 2.7}, "those_edges_as_the_layer_of_defects_shifts_them_eV": {"valence": -3.64, "conduction": 2.72}, "peaks_that_it_adds_in_that_gap": "none found", "bader_electrons_gained_by_the_electrode": -0.55, "bader_charges": {"Cl211": -0.6, "Mo76": 0.18, "Mo80": 0.37, "Mo65": 0.21}, "their_changes_from_the_clean_stack": {"Mo76": 0.17, "Mo80": 0.17, "Mo65": 0.14}, "spin_on_the_near_atoms_muB": 0.0, "shift_of_the_oxide's_bands_eV_by_distance_from_that_interface": {"4 Å": 0.02, "7 Å": 0.02, "10 Å": 0.01, "13 Å": 0.01, "16 Å": 0.0}}, "PBEsol": {"oxide_edges_nearest_the_defect_in_the_clean_stack_eV": {"valence": -3.28, "conduction": 2.35}, "those_edges_as_the_layer_of_defects_shifts_them_eV": {"valence": -3.28, "conduction": 2.35}, "peaks_that_it_adds_in_that_gap": "none found", "bader_electrons_gained_by_the_electrode": -0.5, "bader_charges": {"Cl211": -0.55, "Mo76": 0.18, "Mo80": 0.37, "Mo65": 0.21}, "their_changes_from_the_clean_stack": {"Mo76": 0.16, "Mo80": 0.16, "Mo65": 0.13}, "spin_on_the_near_atoms_muB": 0.0, "shift_of_the_oxide's_bands_eV_by_distance_from_that_interface": {"4 Å": 0.0, "7 Å": 0.0, "10 Å": 0.0, "13 Å": 0.0, "16 Å": 0.0}}}, "run_times": ["survey of an interstitial's places with the learned potential PET-MAD (211 atoms): 114 s on 16 vCPUs (Intel Xeon).", "search of the defect's forms with the learned potential PET-MAD (211 atoms): 298 s on 16 vCPUs (AMD EPYC).", "relaxation with r²SCAN, 5 runs (210 to 211 atoms): 91 to 584 s each on 16 vCPUs (AMD EPYC, Intel Xeon, Intel Xeon 6975P-C).", "single point with r²SCAN, 4 runs (210 to 211 atoms): 262 to 1,741 s each on 16 vCPUs (AMD EPYC, Intel Xeon).", "relaxations with a learned potential, and not DFT (211 atoms): 7 s on one shared H100.", "single point with HSE06 (210 atoms): 191 s on one H200.", "single point with HSE06 (211 atoms): 210 s on one H100.", "single point with LAK, 2 runs (210 to 211 atoms): 1,260 to 3,190 s each on 16 vCPUs (AMD EPYC, Intel Xeon).", "single point with PBEsol, 2 runs (210 to 211 atoms): 340 to 564 s each on 16 vCPUs (AMD EPYC, Intel Xeon)."]}